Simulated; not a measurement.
{"formula": "SnW2O8", "space_group": "P2/c", "property": "elastic stiffness", "method": {"name": "r²SCAN, from the stresses under strains of about 1% with the atoms relaxed, at 0 K", "program": "dft", "known_error": "In our tests of r²SCAN on semiconductors and insulators without moments, the bulk modulus was typically 6% from the measured one (167 crystals), and the shear modulus 4%, mostly too high (57)."}, "notes": ["The constants are the independent ones, in Voigt's notation, with x along a and y in the plane of a and b.", "The first three moduli are a polycrystal's, as Hill's means of Reuss's and Voigt's bounds, and they give the sound speeds and the Debye temperature. The hydrostatic bulk modulus is a single crystal's, in the limit of zero pressure. The minimum conductivity is Cahill's estimate of what vibrations alone would carry in the same solid fully disordered, at high temperature, and isn't the crystal's.", "An elastically stable crystal can still have unstable vibrations.", "The values leave out spin–orbit coupling.", "The remaining notes are on the crystal's structure and ground state.", "In a wide-gap oxide of Ti, V, Nb, Ta, Mo or W, the gap in r²SCAN is typically 0 to 15% below the measured edge of absorption, by our tests."], "structure": {"cell": {"a": 4.945, "b": 5.819, "c": 10.592, "beta": 117.32}, "sites": [["Sn", "2e", 0, 0.1704, 0.25], ["W", "4g", 0.2228, 0.3216, 0.9844], ["O", "4g", 0.1675, 0.3926, 0.6118], ["O", "4g", 0.2199, 0.157, 0.129], ["O", "4g", 0.2574, 0.0999, 0.8769], ["O", "4g", 0.3194, 0.3963, 0.3948]], "relaxed_in": "r²SCAN", "starting_structure": "a calculated one from the Alexandria database"}, "values": {"bulk_modulus_GPa": 118, "shear_modulus_GPa": 59.7, "young_modulus_GPa": 153, "poisson_ratio": 0.28, "elastically_stable": true, "elastic_constants_GPa": {"C11": 187, "C12": 68.2, "C13": 75.0, "C22": 208, "C23": 96.9, "C33": 201, "C44": 63.0, "C55": 60.6, "C66": 58.6, "C15": -16.1, "C25": -3.4, "C35": -11.0, "C46": -0.8}, "density_g_per_cm3": 7.54, "hydrostatic_bulk_modulus_GPa": 117, "bulk_modulus_bounds_GPa": [117, 120], "shear_modulus_bounds_GPa": [59.3, 60.2], "universal_anisotropy_index": 0.1, "bulk_over_shear_modulus": 1.98, "young_moduli_along_x_y_z_GPa": [150, 155, 144], "linear_compressibilities_along_x_y_z_per_TPa": [3.57, 2.48, 2.53], "longitudinal_sound_speed_km_per_s": 5.12, "transverse_sound_speed_km_per_s": 2.82, "mean_sound_speed_km_per_s": 3.14, "debye_temperature_K": 405, "minimum_lattice_thermal_conductivity_W_per_m_K": 1.1}, "ground_state": {"method": "r²SCAN", "program": "dft", "energy_above_hull_meV_per_atom": 67, "magnetic_order": "none"}, "run_times": {"this_property": ["r²SCAN relaxation in a fixed cell for the elastic constants, 9 runs (22 atoms, 72 k-points): from 9 s (1 step) to 32 s (6 steps) on 16 vCPUs (AMD EPYC), summing to 3.3 min."]}}